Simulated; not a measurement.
{"formula": "YPt4Zn2Al", "space_group": "R-3m", "property": "electric field gradients and quadrupole couplings", "method": {"name": "r²SCAN", "program": "dft", "known_error": "These runs use's own PAW data, which differ from the ground state's."}, "notes": ["The gradients are for atoms at rest. Vzz is the tensor's principal value of largest size. A coupling is the size of eQVzz/h, for the isotope's tabulated quadrupole moment Q (Stone, IAEA, INDC(NDS)-0833, 2021). A site's number counts its element's sites in the structure's order.", "Spin–orbit coupling is left out, which can move the gradients at and beside Pt. In our tests it moved some heavy elements' by next to nothing, and Bi's in Bi₂Se₃ by over half."], "caution": "Some of these results are doubtful; see the notes after them.", "values": {"sites": {"Y": {"Vzz_1e21_V_per_m2": -3.57, "asymmetry": 0.0}, "Pt1": {"Vzz_1e21_V_per_m2": 2.19, "asymmetry": 0.0, "Vzz_axis": "along c (towards a neighbouring Zn)"}, "Pt2": {"Vzz_1e21_V_per_m2": 12.8, "asymmetry": 0.0, "Vzz_axis": "along c (towards a neighbouring Al)"}, "Zn": {"Vzz_1e21_V_per_m2": 5.63, "asymmetry": 0.0, "isotope": "67Zn", "quadrupole_coupling_size_MHz": 16.6, "highest_NQR_line_MHz": 4.98}, "Al": {"Vzz_1e21_V_per_m2": -1.16, "asymmetry": 0.0, "isotope": "27Al", "quadrupole_coupling_size_MHz": 4.12, "highest_NQR_line_MHz": 1.24}}}, "structure": {"cell": {"a": 4.326, "c": 24.384}, "sites": [["Y", "3a", 0, 0, 0], ["Pt", "6c", 0, 0, 0.1328], ["Pt", "6c", 0, 0, 0.4001], ["Zn", "6c", 0, 0, 0.2469], ["Al", "3b", 0, 0, 0.5]], "relaxed_in": "r²SCAN", "starting_structure": "a calculated one from the Alexandria database"}, "ground_state": {"method": "r²SCAN", "program": "dft", "energy_above_hull_meV_per_atom": 73, "magnetic_order": "none"}, "notes_on_the_results": {"notes": ["At Pt1, a coarser mesh of k-points changes the gradient by 7%.", "By Löwdin's projections in the DFT code, Pt1's d orbitals hold 9.19 electrons, and dxy + dx²−y² − (dxz + dyz)/2 − dz² is −0.05, with z along the axis of Vzz; Pt2's d orbitals hold 9.19 electrons, and dxy + dx²−y² − (dxz + dyz)/2 − dz² is 0.00, with z along the axis of Vzz. These counts move charge from anions to cations, so they compare only between sites with like neighbours, and to about 0.03 electron. A positive imbalance makes Vzz more positive, but uneven p orbitals, which aren't counted, often outweigh it.", "The gradient at Pt1 and Pt2 is what is left of large parts that cancel.", "At Y, Zn and Al, a coarser mesh of k-points may change the gradient by up to a quarter, or by 0.04 × 10²¹ V/m² where it is small.", "We haven't compared a gradient at Pt1 and Pt2 with measurement, so the known error doesn't cover it."]}, "run_times": {"this_property": ["r²SCAN single point with electric field gradients (8 atoms, 3,200 k-points): 66 s on 4 vCPUs (Intel Xeon).", "r²SCAN single point with electric field gradients on a coarser k-mesh as a check (8 atoms, 1,728 k-points): 46 s on 4 vCPUs (Intel Xeon).", "r²SCAN single point (8 atoms, 722 k-points): 23 s on 4 vCPUs (AMD EPYC).", "Together these used 9.0 vCPU-minutes."]}}